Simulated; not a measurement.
{"formula": "AlPSe3S", "space_group": "P1", "property": "second-order optical susceptibility", "method": {"name": "r²SCAN perturbation theory to third order, for the electrons at low frequency with the ions held, on the structure from r²SCAN+rVV10", "program": "The DFT code, with our own scripts for the figures over directions", "known_error": "In our tests on 17 crystals with gaps over 1.5 eV in r²SCAN, a main entry was typically 15% from the one measured with infrared light and at worst 3 times it, in NaNO₂, and small entries were far rougher."}, "notes": ["The response has local fields but no excitons, and keeps r²SCAN's own gap, which is about 1.7 eV on its k-mesh, though a mesh can miss the band edges.", "d is half of χ⁽²⁾, in Voigt's notation with x along a, y along b and z normal to both. Symmetry, and Kleinman's at low frequency, gives the entries that aren't listed, and all change sign in the inverted crystal.", "A powder's d is Kurtz and Perry's root mean square over orientations, which ignores phase matching. The largest d is a size, without its sign.", "Miller's ratio is the powder's d over the cube of the mean linear susceptibility.", "The remaining notes are on the crystal's structure and ground state.", "The gap in r²SCAN+rVV10 is typically 20 to 30% too narrow, by our tests."], "values": {"powder_d_pm_per_V": 26.9, "largest_d_with_pump_and_harmonic_polarised_alike_pm_per_V": 43.7, "light_polarised_for_that_d": "at θ = 53° from z and φ = −125° from x", "d_pm_per_V": {"d14": 29.0, "d22": -10.5, "d31": -9.77, "d32": 8.19, "d11": -7.26, "d13": -6.29, "d23": -3.83, "d16": 3.06, "d12": -1.93, "d33": 1.65}, "refractive_indices_for_light_polarised": {"at θ = 70° from z and φ = 67° from x": 2.367, "at θ = 77° from z and φ = 162° from x": 2.409, "at θ = 24° from z and φ = −76° from x": 2.445}, "miller_ratio_pm_per_V": 0.244}, "structure": {"cell": {"a": 5.7, "b": 5.774, "c": 6.051, "alpha": 61.62, "beta": 62.75, "gamma": 89.98}, "sites": [["Al", "1a", 0, 0, 0], ["P", "1a", 0.7588, 0.2481, 0.5092], ["Se", "1a", 0.1212, 0.1493, 0.2516], ["Se", "1a", 0.4078, 0.8826, 0.7619], ["Se", "1a", 0.6384, 0.5944, 0.2527], ["S", "1a", 0.8559, 0.345, 0.7494]], "relaxed_in": "r²SCAN+rVV10", "starting_structure": "a calculated one from the Open Quantum Materials Database"}, "ground_state": {"method": "r²SCAN+rVV10", "program": "dft", "energy_above_hull_meV_per_atom": 10, "magnetic_order": "none"}, "run_times": {"this_property": ["r²SCAN DFPT Raman tensors and χ⁽²⁾ with their ground state (6 atoms, 4×4×4 k-mesh, 5×5×5 k-mesh for the density and further k-points of its own for the field's response): 3.9 min on 16 vCPUs (Intel Xeon)."]}}